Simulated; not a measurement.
{"formula": "LiNdTi2O6", "space_group": "Pmc2_1", "property": "electric field gradients and quadrupole couplings", "method": {"name": "r²SCAN", "program": "our DFT code", "known_error": "In our tests on 74 crystals, 83 quadrupole couplings of various elements lay typically 10% from the measured ones, and within 25% four times in five, though small ones can be far off."}, "notes": ["The gradients are for atoms at rest. Vzz is the tensor's principal value of largest size. A coupling is the size of eQVzz/h, for the isotope's tabulated quadrupole moment Q (Stone, IAEA, INDC(NDS)-0833, 2021). A site's number counts its element's sites in the structure's order.", "Any hyperfine field from the 4f moments of Nd is left out.", "The remaining notes are on the crystal's structure and ground state.", "Nd is calculated as trivalent, with its 4f electrons held in the core, so their moment and levels are left out. Its PAW file is pslibrary's, regenerated with an added f projector that was set by agreement with VASP.", "The gap in r²SCAN is usually too narrow, but the 4f levels that are left out, above all Pr's and Tb's, can really lie inside a wide gap, and make the real one narrower still."], "caution": "Some of these results are doubtful; see the notes after them.", "structure": {"cell": {"a": 7.62, "b": 5.329, "c": 5.54}, "sites": [["Li", "2a", 0, 0.2106, 0], ["Nd", "2b", 0.5, 0.2354, 0.0782], ["Ti", "4c", 0.2332, 0.2619, 0.6006], ["O", "2a", 0, 0.1521, 0.6319], ["O", "2b", 0.5, 0.3257, 0.647], ["O", "4c", 0.2135, 0.4439, 0.9342], ["O", "4c", 0.2976, 0.0398, 0.3548]], "relaxed_in": "r²SCAN", "starting_structure": "a calculated one from the Materials Project"}, "values": {"sites": {"Li": {"Vzz_1e21_V_per_m2": -0.128, "asymmetry": 0.65, "isotope": "7Li", "quadrupole_coupling_size_MHz": 0.124, "highest_NQR_line_MHz": 0.066}, "Nd": {"Vzz_1e21_V_per_m2": null}, "Ti": {"Vzz_1e21_V_per_m2": 2.68, "asymmetry": 0.39, "Vzz_axis": "at 53° to its shortest bond (to O)", "isotope": "49Ti", "quadrupole_coupling_size_MHz": 16.0, "highest_NQR_line_MHz": 3.38}, "O1": {"Vzz_1e21_V_per_m2": 1.57, "asymmetry": 0.92, "isotope": "17O", "quadrupole_coupling_size_MHz": 0.97, "highest_NQR_line_MHz": 0.26}, "O2": {"Vzz_1e21_V_per_m2": 2.68, "asymmetry": 0.59, "isotope": "17O", "quadrupole_coupling_size_MHz": 1.66, "highest_NQR_line_MHz": 0.469}, "O3": {"Vzz_1e21_V_per_m2": 1.59, "asymmetry": 0.93, "isotope": "17O", "quadrupole_coupling_size_MHz": 0.987, "highest_NQR_line_MHz": 0.264}, "O4": {"Vzz_1e21_V_per_m2": 2.24, "asymmetry": 0.49, "isotope": "17O", "quadrupole_coupling_size_MHz": 1.39, "highest_NQR_line_MHz": 0.398}}}, "ground_state": {"method": "r²SCAN", "program": "our DFT code", "energy_above_hull_meV_per_atom": 13, "magnetic_order_without_4f_moments": "none"}, "notes_on_the_results": {"notes": ["In 10²¹ V/m², Vzz comes out as +6.36 (asymmetry 0.70) at Nd. That isn't given as a value, since the 4f electrons are frozen as a round shell, which leaves out their own gradient.", "Where the asymmetry is near 1, Vzz's sign and axis say little."]}, "run_times": {"this_property": ["Our DFT code, r²SCAN single point with electric field gradients (20 atoms, 200 k-points): 31 s on 4 vCPUs (AMD EPYC)."]}}